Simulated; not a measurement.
{"formula": "FeNi3", "space_group": "Pm-3m", "property": "relaxed structure and ground state", "method": {"name": "r²SCAN", "program": "VASP 6.6.1", "in_general": "The crystal is relaxed with density functional theory in VASP, a plane-wave PAW code, using r²SCAN, a meta-GGA functional, with spin. DFT starts from a learned potential's guess (PET-MAD or PET-OMat) where that lies near the starting structure, and from the starting structure too where the guess goes far. A few collinear magnetic orders are tried wherever a moment survives, and the relaxation keeps the starting symmetry unless such an order lowers it. All this is at 0 K, for perfectly ordered crystals, without zero-point energy, spin–orbit coupling, a Hubbard U or long-range dispersion forces. VASP gives the energies, forces and stresses, and our own optimiser moves the atoms and the cell, with the stress corrected for the finite cutoff.", "caveats": ["In our tests r²SCAN made most magnetic metals' net moments too large, a few by over half. A weak moment can be several times too large, and even a large one may not be real.", "r²SCAN puts the magnetic metals Cr, Fe and Co too low in energy beside many of their compounds, so one that has been made can seem unstable, most of all where that element is among its competing phases. In our tests, the formation energies of CoSb, Co₂P, Zr₂Co, HfCo₂, FeGe, FeSi and Cr₃Si lay about 0.1 to 0.2 eV per atom above measured ones, but those of Pt's alloys with Cr or Fe (CrPt₃, FePt, FePt₃ and Fe₃Pt) lay about as far below."]}, "notes": ["r²SCAN puts the magnetic metals Cr, Fe and Co too low in energy beside many of their compounds, so one that has been made can seem unstable, most of all where that element is among its competing phases. In our tests, the formation energies of CoSb, Co₂P, Zr₂Co, HfCo₂, FeGe, FeSi and Cr₃Si lay about 0.1 to 0.2 eV per atom above measured ones, but those of Pt's alloys with Cr or Fe (CrPt₃, FePt, FePt₃ and Fe₃Pt) lay about as far below.", "In our tests r²SCAN made most magnetic metals' net moments too large, a few by over half. A weak moment can be several times too large, and even a large one may not be real."], "values": {"volume_Å3_per_atom": 10.83, "density_g_per_cm3": 8.89, "formation_energy_eV_per_atom": -0.13, "cohesive_energy_eV_per_atom": 4.77, "band_gap_eV": 0.0, "magnetic_order": "ferromagnetic", "net_spin_moment_μB_per_formula_unit": 5.33, "largest_atomic_spin_moment_μB": 3.19}, "structure": {"cell": {"a": 3.512}, "sites": [["Fe", "1a", 0, 0, 0], ["Ni", "3c", 0, 0.5, 0.5]], "relaxed_in": "r²SCAN", "starting_structure": "a measured one from the Crystallography Open Database", "before_relaxation": {"space_group": "Pm-3m", "cell": {"a": 3.545}, "sites": [["Fe", "1a", 0, 0, 0], ["Ni", "3c", 0, 0.5, 0.5]]}}, "measured": ["Measured at an unlisted temperature: a = 3.545 Å (Ahmed and Bevan, Mineralogical Magazine, 1981; COD 9013941). The relaxed volume is 2.8% smaller."], "notes_on_the_results": {"notes": ["Relaxed FeNi₃: space group Pm-3m, 4 atoms in the primitive cell, 10.83 Å³ per atom, 8.89 g/cm³", "Neighbours: Fe has 12 Ni at 2.48 Å [cuboctahedron]. Ni has 4 Fe at 2.48 Å and 8 Ni at 2.48 Å [cuboctahedron]. The shortest Fe–Fe distance is 3.51 Å.", "Formation energy: −0.130 eV per atom, from ferromagnetic bcc Fe (space group Im-3m) and ferromagnetic fcc Ni (space group Fm-3m).", "Magnetism: ferromagnetic, with a net moment of 5.33 μB per formula unit (μ₀M = 1.433 T). The moments within atomic spheres, whose radii are about 0.4 of each atom's shortest bond and so grow with it, are Fe 3.19, Ni 0.82 μB.", "This is the lowest state found from seven collinear starts. On the structure relaxed from parallel spins, rougher runs with fewer k-points give the states these energies in meV per Fe or Ni atom, by the share of Fe–Fe pairs that are opposed: parallel, 0; 1/6 at 3.51 Å, +61; 1/3 at 3.51 Å, +112; 2/3 at 3.51 Å, +127; all at 3.51 Å, +143. With each relaxed and with the full k-points, the best other state of short period lies 111 meV per Fe or Ni atom higher. An order that turns over less often, as with two layers up and two down, or unevenly, as with one spin in four, lies closer to parallel spins, at +61 meV per Fe or Ni atom in the rougher runs, but isn't counted as the best other state. The list leaves out the state without moments, which lies at +525.", "Band gap (r²SCAN): none, so it is a metal. The density of states at the Fermi level, averaged over about 0.1 eV, is 0.61 per eV per atom. Its spin polarisation is 54%, in favour of the minority spin."]}, "run_times": {"this_calculation": ["VASP, r²SCAN single point, 10 runs (light settings): from 40 s (4 atoms, 108 k-points, spin-polarised) to 6.6 min (8 atoms, 432 k-points, spin-polarised) on 4 vCPUs, summing to 24 min.", "VASP, r²SCAN single point, 2 runs (spin-polarised): 5.0 min (8 atoms, 512 k-points) and 18 min (16 atoms, 256 k-points, light settings) on 16 vCPUs (AMD EPYC).", "The learned potential PET-OMat, finite-difference Hessian to precondition DFT's relaxation, 4 runs: from 4 s to 6 s (both of those: 4 atoms) on 4 vCPUs (AMD EPYC), summing to 20 s.", "VASP, r²SCAN relaxation (4 atoms, 500 k-points, spin-polarised, 2 steps): 3.1 min on 4 vCPUs (AMD EPYC).", "VASP, r²SCAN relaxation, 3 runs (spin-polarised): from 4.4 min (4 atoms, 2,916 k-points, 3 steps) to 8.0 min (8 atoms, 216 k-points, 4 steps) on 16 vCPUs (AMD EPYC), summing to 18 min.", "VASP, r²SCAN single point with band energies (4 atoms, 2,916 k-points, bands at 118 k-points, spin-polarised): 3.5 min on 16 vCPUs (AMD EPYC).", "Together these used 14 vCPU-hours."]}}